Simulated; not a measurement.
{"formula": "Sc5Ni", "space_group": "C2/m", "property": "magnetic ordering temperature, exchange couplings and magnons", "method": {"name": "r²SCAN linear response, with a classical Monte Carlo", "program": "The DFT code and UppASD 6.0.2"}, "notes": ["The spins are turned slightly, with all the electrons free to relax, and the energy is mapped on E = −Σ J e·e over pairs of unit vectors, so a positive J favours parallel spins.", "The response is on a k-mesh of 800 points, with 72 empty bands and a smearing of 0.1 eV.", "The model leaves out anisotropy, which can hold a collinear order against a small gain.", "The Curie–Weiss temperature is much rougher than an ordering temperature, and can have the wrong sign where couplings compete.", "A coupling's neighbours are the number of such pairs that an atom of its first site has, on average.", "An element's sites are numbered as they come in the structure.", "The remaining notes are on the crystal's structure and ground state.", "r²SCAN can give a metal moments that are too large, or that the real one lacks, and can choose the wrong order."], "caution": "Some of these results are doubtful; see the notes after them.", "structure": {"cell": {"a": 11.075, "b": 3.31, "c": 7.71, "beta": 112.11}, "sites": [["Sc", "2a", 0, 0, 0], ["Sc", "4i", 0.3305, 0, 0.2089], ["Sc", "4i", 0.3668, 0, 0.6269], ["Ni", "2c", 0, 0, 0.5]], "relaxed_in": "r²SCAN", "starting_structure": "a calculated one from the Alexandria database"}, "values": {"curie_temperature_K": null, "mean_field_temperature_K": null, "curie_weiss_temperature_K": 292, "model_keeps_the_order": false, "magnon_bandwidth_meV": null, "mean_spins_with_what_they_induce_μB": {"Sc1": 0.98}, "chief_couplings": [{"pair": "Sc1–Sc1", "distance_Å": 3.31, "neighbours": 2, "J_meV": 25.4}, {"pair": "Sc1–Sc1", "distance_Å": 5.78, "neighbours": 4, "J_meV": 3.2}, {"pair": "Sc1–Sc1", "distance_Å": 6.62, "neighbours": 2, "J_meV": -5.1}, {"pair": "Sc1–Sc1", "distance_Å": 7.44, "neighbours": 4, "J_meV": -4.0}, {"pair": "Sc1–Sc1", "distance_Å": 7.71, "neighbours": 2, "J_meV": 3.3}, {"pair": "Sc1–Sc1", "distance_Å": 7.79, "neighbours": 4, "J_meV": 8.6}, {"pair": "Sc1–Sc1", "distance_Å": 9.09, "neighbours": 4, "J_meV": -3.2}]}, "ground_state": {"method": "r²SCAN", "program": "dft", "energy_above_hull_meV_per_atom": 65, "magnetic_order": "ferromagnetic"}, "notes_on_the_results": {"notes": ["In this calculation it is a metal. The moment on Sc2 (0.12 μB) counts as induced, and not as a spin.", "All of one atom's couplings add up to: Sc1 +75.6 meV. The model fades them out between 7 and 14 Å, and each sum is of the faded ones, though the chief couplings are given whole.", "Cooled in UppASD, the model ends in a spiral with a period of about 22 Å, 0.86 meV per spin below this order. That gain is 2.2% of the cooled state's energy. In that state the Sc1–Sc1 pairs at 3.31 Å that are parallel in this order have a mean cosine of +0.59, and the Sc1–Sc1 pairs at 7.44 Å that are parallel in this order have a mean cosine of +0.16.", "In a classical Monte Carlo (UppASD) the cooled state orders at 148 K, against 298 K in mean field. Since that state isn't the collinear order that was calculated, neither of its temperatures is given as a value. Couplings from small turns may not hold so far from the calculated order, so they suggest only that turning some spins would lower it. Moments this small change their size as they turn, which the model leaves out, so the temperatures may be wrong by a factor of two or more."]}, "run_times": {"this_property": ["r²SCAN single point (6 atoms, 120 k-points, spin-polarised, light settings): 20 s on 4 vCPUs (AMD EPYC).", "r²SCAN single point with exchange couplings (6 atoms, 800 k-points, spin-polarised): 28 min on 16 vCPUs (AMD EPYC).", "UppASD, classical Heisenberg Monte Carlo temperature scan with the model's ground state (1 spin and 43 couplings per cell, supercells of some thousands of spins): 28 s on 16 vCPUs (AMD EPYC).", "Together these used 7.6 vCPU-hours."]}}